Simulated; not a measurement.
{"formula": "Ti2NiGa2", "space_group": "P4/mbm", "property": "plasma frequency and Fermi velocity", "method": {"name": "r²SCAN", "program": "The DFT code and BoltzTraP2 26.3.1", "known_error": "In our tests on 28 metals, its plasma frequencies missed the measured ones by 13% in the median and were mostly too high, most of all in the magnets Fe and FeSn, at 1.7 and 2.6 times the measured."}, "notes": ["BoltzTraP2 interpolated the bands from 864 irreducible k-points. The sums over the Fermi surface are at 300 K, without spin–orbit coupling. The plasma frequency is Drude's, unscreened. All electrons are taken to have one mean free path λ, which isn't calculated. Correlations that make electrons heavier are left out."], "values": {"plasma_frequency_eV": 2.12, "rms_fermi_velocity_1e5_m_per_s": 2.31, "resistivity_times_mean_free_path_1e-16_ohm_m2": 27.0, "lowest_plasma_frequency_eV": 1.87, "highest_plasma_frequency_eV": 2.56, "resistivity_times_mean_free_path_along_best_axis_1e-16_ohm_m2": 20.0, "resistivity_times_mean_free_path_along_worst_axis_1e-16_ohm_m2": 32.7}, "structure": {"cell": {"a": 6.138, "c": 3.95}, "sites": [["Ti", "4g", 0.1674, 0.6674, 0], ["Ni", "2b", 0, 0, 0.5], ["Ga", "4h", 0.3579, 0.8579, 0.5]], "relaxed_in": "r²SCAN", "starting_structure": "a calculated one from the Alexandria database"}, "ground_state": {"method": "r²SCAN", "program": "dft", "energy_above_hull_meV_per_atom": 94, "magnetic_order": "none"}, "notes_on_the_results": {"notes": ["The plasma frequency is 1.87 eV in the ab plane and 2.56 along c, with a root mean square of 2.12. On their own k-mesh, these sums have 0.48 states per eV and atom at the Fermi level.", "The resistivity times λ is 32.7 × 10⁻¹⁶ Ω m² in the ab plane and 20.0 along c, with a harmonic mean of 27.0."]}, "run_times": {"this_property": ["r²SCAN single point with band energies (10 atoms, 300 k-points, bands at 64 k-points): 18 s on 4 vCPUs (Intel Xeon).", "r²SCAN single point with band energies, 6 runs (10 atoms, 300 k-points): from 13 s (bands at 357 k-points) to 43 s (bands at 864 k-points) on 16 vCPUs (Intel Xeon), summing to 2.0 min.", "BoltzTraP2, band interpolation and Boltzmann transport, 4 runs (10 atoms, 9 bands): from 3 s (64 irreducible k-points) to 7 s (864 irreducible k-points) on 4 vCPUs (AMD EPYC), summing to 18 s.", "Together these used 35 vCPU-minutes."]}}